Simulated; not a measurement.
{"formula": "Rb4IBr3", "space_group": "I4/mmm", "property": "refractive index and optical absorption", "method": {"name": "r²SCAN+rVV10 by independent particles, moved to HSE06's gap, without excitons, local fields, phonons or spin–orbit coupling", "program": "dft", "known_error": "In our tests on 54 crystals with direct gaps over 1.2 eV, it missed the refractive index measured below the gap by 3% on average, while Abbe numbers were about a quarter too high, and absorption near the edge was often only half the measured."}, "notes": ["The onsets rest on HSE06's gap, which is too narrow in such halides, and leave out excitons, which lower a real edge and so take back part of that error. In our tests on five, that gap lay from 1.5 eV under the measured edge of absorption to 0.3 above it.", "The remaining notes are on the crystal's structure and ground state.", "The gap of a halide in r²SCAN+rVV10 is typically 25 to 35% too narrow, by our tests.", "With spin–orbit coupling a gap in r²SCAN+rVV10 is usually too narrow, so it needn't be nearer the real one than the gap without."], "caution": "Some of these results are doubtful; see the notes after them.", "structure": {"cell": {"a": 6.984, "c": 13.924}, "sites": [["Rb", "4c", 0, 0.5, 0], ["Rb", "4e", 0, 0, 0.2587], ["I", "2a", 0, 0, 0], ["Br", "2b", 0, 0, 0.5], ["Br", "4d", 0, 0.5, 0.25]], "relaxed_in": "r²SCAN+rVV10", "starting_structure": "a calculated one from the Alexandria database"}, "values": {"refractive_index_at_long_wavelengths": 1.63, "electronic_permittivity": 2.65, "refractive_index_at_589_nm": 1.65, "birefringence_at_long_wavelengths": 0.0, "birefringence_at_589_nm": 0.0, "abbe_number": 34, "onset_of_direct_absorption_at_1_per_μm_eV": 5.24, "onset_above_band_gap_eV": 0.03, "onset_of_direct_absorption_at_10_per_μm_eV": 6.13, "direct_absorption_at_589_nm_per_μm": 0, "efficiency_of_an_ideal_solar_cell_0.5_μm_thick_by_direct_absorption_percent": 0.0}, "ground_state": {"method": "r²SCAN+rVV10", "program": "dft", "energy_above_hull_meV_per_atom": 14, "magnetic_order": "none"}, "notes_on_the_results": {"notes": ["Every transition is moved up by 0.58 eV, which makes the least direct gap 5.21 eV, as in HSE06. That is also its band gap.", "The transition across r²SCAN+rVV10's least direct gap, at Γ, is allowed: its Kane energy 2|p|²/m is 3.54 eV, as a mean over polarisations (5.3 across c and 0.00 along c). That is summed over the 2 transitions within about 0.03 eV of the lowest. Another strong transition lies only 0.04 eV higher, and isn't counted.", "The polarisations' onsets lie close together: their spread, from where one reaches 1 per μm to where all do, is 0.03 eV.", "Up to 12 eV, the mean ε₂, smoothed by 0.1 eV, has peaks of 4.3 at 7.8 eV and 3.8 at 10.3 eV.", "Spin–orbit coupling, which is left out, narrows the least direct gap by 0.29 eV, and may move the onsets by as much."]}, "run_times": {"this_property": ["HSE06 single point with band energies (8 atoms, 16 k-points, bands at 3 k-points): 20 s on 16 vCPUs (Intel Xeon).", "r²SCAN+rVV10 single point with independent-particle optics (8 atoms, 75 k-points, 94 bands, k·p interpolation between the k-points): 48 s on 4 vCPUs (Intel Xeon).", "r²SCAN+rVV10 single point with independent-particle optics (8 atoms, 75 k-points, 1 k-point for the optics, 30 empty bands): 21 s on 4 vCPUs (Intel Xeon).", "Together these used 9.9 vCPU-minutes."]}}